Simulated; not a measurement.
{"formula": "Sc2GeAs", "space_group": "R-3m", "property": "orbital make-up of the electronic states", "method": {"name": "r²SCAN, with Löwdin's projections of the states", "program": "our DFT code", "known_error": "In our tests on 61 crystals, our DFT code and VASP agreed within 0.05 eV on a centre and 1 point on a share nine times in ten, but another choice of orbitals often changes a share by 10 to 60% of itself, and typically moves a centre by 0.1 eV, or by 0.3 for an early metal's d and 0.7 for a metal's p."}, "notes": ["Our DFT code projects the states on free atoms' orbitals, made orthogonal by Löwdin's method, and our own script averages over energy, so counts and shares are approximate.", "A shell's centre is the mean energy of the middle 80% of its filled states, over all its element's atoms, and its marks are the means around their 10% and 90% points. Its count includes its share of the bonds, so a formally empty shell has one too.", "Energies are from the Fermi level, and states are counted down to −17 eV. A shell may have gaps between its marks, so its centre is a mean and needn't be a level. Weight in a distant band can pull a mark far out, and the centre too.", "Densities of states are of both spins, and are converged to about 5%, except beside narrow peaks and in dips. Those at the Fermi level are averaged over about 0.1 eV, so beside a steep edge they take in its tail.", "The rest of the states lies in shells that aren't named, such as most elements' outer s, or in no orbital, as between the atoms. Most metals' empty p shells aren't projected on, so their neighbours' counts and shares take in part of that weight.", "The d shell of Sc is wide enough to take in part of the neighbours' states, so its weight in the filled states and at the Fermi level can be too high."], "structure": {"cell": {"a": 3.771, "c": 20.192}, "sites": [["Sc", "6c", 0, 0, 0.246], ["Ge", "3a", 0, 0, 0], ["As", "3b", 0, 0, 0.5]], "relaxed_in": "r²SCAN", "starting_structure": "a calculated one from the Alexandria database"}, "values": {"filled_shells": {"Sc 3d": {"electrons_per_atom": 1.8, "centre_eV": -1.95, "lower_mark_eV": null, "upper_mark_eV": -0.5}, "Ge 4s": {"electrons_per_atom": 1.5, "centre_eV": -8.03, "lower_mark_eV": -8.8, "upper_mark_eV": -6.3}, "Ge 4p": {"electrons_per_atom": 3.2, "centre_eV": -1.69, "lower_mark_eV": -3.5, "upper_mark_eV": -0.4}, "As 4s": {"electrons_per_atom": 1.6, "centre_eV": -10.66, "lower_mark_eV": -11.3, "upper_mark_eV": -9.4}, "As 4p": {"electrons_per_atom": 4.0, "centre_eV": -2.55, "lower_mark_eV": -4.0, "upper_mark_eV": -1.2}}, "states_at_the_fermi_level_per_eV_per_atom": 0.43, "mean_states_per_eV_per_atom_in_ranges_from_the_fermi_level": {"−1.5 to 0 eV": 0.71, "−0.3 to 0 eV": 0.4, "0 to 0.3 eV": 0.4, "0 to 1.5 eV": 0.32}, "shares_at_the_fermi_level_percent": {"Sc 3d": 50, "Ge 4p": 43, "As 4p": 5, "the rest": 2}, "states_at_the_fermi_level_per_eV_per_atom_of_its_element": {"Sc 3d": 0.42, "Ge 4s": 0.005, "Ge 4p": 0.73, "As 4s": 0.004, "As 4p": 0.085}}, "ground_state": {"method": "r²SCAN", "program": "our DFT code", "energy_above_hull_meV_per_atom": 127, "magnetic_order": "none"}, "notes_on_the_results": {"notes": ["Part of Sc 3d lies far down, among the s bands, which pull its lower mark down to −6.5 eV, so that isn't given as a value.", "Within 1.5 eV of the Fermi level the density of states, per eV and atom and averaged over about 0.1 eV, is highest (1.36) at −1.30 eV. It stays above half of that from −1.93 to −0.98 eV, which reaches beyond those 1.5 eV. Within 1.5 eV of the Fermi level it is lowest (0.23) at +0.80 eV.", "The remaining notes are on the crystal's structure and ground state.", "Another structure of this formula, one from Alexandria in space group Cmcm, lies 115 meV per atom below the crystal."]}, "run_times": {"this_property": ["Our DFT code, r²SCAN single point with density of states (4 atoms, 11×11×11 k-mesh, 20×20×20 k-mesh for the density of states): 20 s on 16 vCPUs (Intel Xeon)."]}}